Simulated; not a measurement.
{"formula": "PtBe12", "space_group": "I4/mmm", "property": "optical response and colour of a metal", "method": {"name": "r²SCAN", "program": "dft", "known_error": "In our tests on 21 metals, its reflectance near 633 nm missed the measured one by 4 percentage points in the median, but by 19 to 28 in copper, TiN and AuAl₂, and in an earlier test by 38 in VN."}, "notes": ["The spectrum is that of independent particles, without local fields or spin–orbit coupling. The free electrons' damping isn't calculated, but taken as 0.1 eV. The transitions between bands are smeared by 0.1 eV, and their lifetimes, which would smooth peaks and dips, are left out.", "A reflectance is a flat surface's at normal incidence, and the colour is that of its mirror reflection in daylight. They and ε are means over polarisations. The film is free-standing and has that mean ε, and the sunlight is AM1.5G. The sphere is far smaller than the wavelength, and a value for a range is a mean over photon energy. The dip is the lowest clear local minimum from 390 to 750 nm, and its place is only rough.", "The lowest plasmon is taken as the first energy at which ε₁ rises through zero with an ε₂ under 2, or under 5 if that zero is sharp. The strongest peak of energy loss can lie far higher. Over 8 eV ε₁ often grazes zero, so the plasmon can be many eV wide, and another zero could have counted. Its energy hasn't been tested against measurement."], "structure": {"cell": {"a": 7.23, "c": 4.178}, "sites": [["Pt", "2a", 0, 0, 0], ["Be", "8f", 0.25, 0.25, 0.25], ["Be", "8i", 0.3489, 0, 0], ["Be", "8j", 0.2759, 0.5, 0]], "relaxed_in": "r²SCAN", "starting_structure": "a calculated one from the Materials Project"}, "values": {"unscreened_plasma_energy_of_free_electrons_eV": 4.19, "least_unscreened_plasma_energy_over_polarisations_eV": 3.68, "polarisation_of_plasmon_and_onset": "along c", "lowest_plasmon_eV": 19.79, "interband_onset_eV": null, "reflectance_percent": {"450 nm": 43, "550 nm": 43, "633 nm": 46, "650 nm": 47}, "permittivity_at_633_nm": {"ε1": 4.9, "ε2": 16}, "dip_in_reflectance": {"wavelength_nm": 490, "reflectance_percent": 42}, "interband_ε2": {"0.5 eV": 26, "0.75 eV": 25, "1 eV": 22, "1.25 eV": 21, "1.5 eV": 22, "2 eV": 15, "3 eV": 17, "5 eV": 11}, "colour_CIELAB": {"L*": 72, "a*": 3, "b*": 1, "C*": 3}, "sunlight_absorbed_by_an_opaque_piece_percent": 49, "daylight_through_a_10_nm_film_percent": 30, "width_of_hyperbolic_range_eV": 0.0, "absorption_of_a_small_sphere_in_water_um2_per_um3": {"400 to 700 nm": 11, "700 to 1350 nm": 5.7}, "mean_interband_ε2_from_800_to_2500_nm": 23}, "ground_state": {"method": "r²SCAN", "program": "dft", "energy_above_hull_meV_per_atom": 130, "magnetic_order": "none"}, "notes_on_the_results": {"notes": ["The free electrons' plasma energy is 4.19 eV (3.7 across c and 5.1 along c). The plasmon is given for light polarised along c, where the crystal conducts best. That polarisation's ε₁ first rises through zero at 1.17 eV, but with an ε₂ of 18 that is too damped to count as a plasmon. The lowest zero that is sharp, or has little loss, is the plasmon at 19.79 eV.", "Up to 8 eV, the mean ε₂ of the transitions between bands has a local peak of 22 at 3.3 eV. For light polarised along c, the ε₂ of the transitions between bands is already over 1 at 0.3 eV, the lowest energy that is looked at, so no onset is given. A clear window, in which it stays under 1 just above the plasmon, is looked for only where the plasmon lies under 5 eV.", "The absorption of a small sphere of it in water has no strong, clear peak between 0.5 and 5 eV, but rises to 51 μm² per μm³ by 5 eV. The sphere's plasmon needs ε₁ near −3.5 and a small ε₂.", "From 3.36 eV to 4.12 eV, ε₁ is negative for one polarisation and positive for another, and that is the widest of several such stretches. But to count as hyperbolic it has to be larger in size than ε₂ in both, and no such range is 0.05 eV wide. Within that stretch it comes nearest at 3.73 eV, where ε is 3.5 + 21i across c and −3.5 + 20i along c."]}, "run_times": {"this_property": ["r²SCAN single point with independent-particle optics (13 atoms, 648 k-points, 45 empty bands): 3.4 min on 4 vCPUs (AMD EPYC)."]}}